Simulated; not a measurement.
{"property": "adsorption energy", "adsorbate": "GaMe3", "adsorbate_name": "trimethylgallium", "adsorbate_formula": "C3H9Ga", "surface": "bare IrO₂(110)", "series": ["Adsorption of the compounds MMe3 on bare IrO₂(110), changing the central atom M", "Adsorption of GaMe3 on the bare (110) faces of rutile oxides, changing the metal"], "definition": "The energy of the slab with one adsorbate, less those of the relaxed clean slab and the free adsorbate, so that a negative one means binding. It has no zero-point, thermal or spin–orbit term.", "method": "Plane-wave PAW DFT, with a dipole correction and Gaussian smearing of 0.2 eV, extrapolated to none. r²SCAN+rVV10 relaxed the slabs at a cutoff of 570 eV with a shifted 2×2 mesh, and their energies are single points with a Γ-centred 3×3 mesh. rev-vdW-DF2 and vdW-DF2 each relaxed the lowest structure and its references again, with no search of its own (so a looser form may be lower in it) and with the slab scaled to its own lattice, at 510 eV (570 for vdW-DF2). The free adsorbate is in a box, at Γ with 0.01 eV of smearing, relaxed from a conformer that the learned potential OrbMol chose. The DFT code's cutoffs are the middle of a smooth edge, and its single points have its search for lower electronic states. The slab's runs have no spin.", "slab": "The slab was cut from the bulk crystal, with 3 trilayers. The lowest is held at the bulk's places. Its cell has 72 O and 36 Ir, and one adsorbate on one side, which is 0.83 per nm².", "search": "The learned potential PET-MAD with D3 and another learned potential proposed poses from 240 starts and 48 further moves. DFT took a few steps in 11 trials, and went on to relax 4. The search was for the whole molecule, and didn't look for its reactions, whose products may lie much lower. Starts were put in contact, so a barrier may lie between the gas and a structure here.", "known_errors": "Against 5 measured energies of small molecules on RuO₂, IrO₂ and TiN, r²SCAN+rVV10 failed our check. It missed them by 0.47 eV on average (41% of their mean), mostly binding too strongly. The other methods' errors in the energies were 31% in rev-vdW-DF2, 17% in vdW-DF2 and 36% in RPBE. None of those adsorbates had Ga. Against the RPA on its own structures, on Cu, Ru, Mo and TiN, r²SCAN+rVV10 bound molecules more strongly by 0.42 eV on average (44%, in 38 cases), and atoms and radicals by 0.45 eV (12%, in 17). rev-vdW-DF2 did so by 21% and 13%. In 70 random cases, two searches that were at least as thorough as this one differed by over 0.05 eV in five (by up to 1.2 eV, or about 50%), and in a sixth only one of them found a minimum with the molecule whole. So a lower structure is missed in a few per cent or more. In 25 cases, 1.3 to 2 times the area moved the energy by 0.02 eV on average (1%), and 0.19 at most. On ten metallic faces two more held layers moved CO's and O's energies by 0.06 eV on average (2%), and by 0.13 at most.", "notes": ["This thin slab shears by about 0.2 Å across its rows, which a thick one may not."], "doubts": ["Some of these results are doubtful; see the notes after them."], "adsorption_energy_eV": {"r²SCAN+rVV10": -2.19, "rev-vdW-DF2": -1.86, "vdW-DF2": -1.3}, "agreement": "The 3 functionals agree on the sign. They span 0.89 eV, or 41% of r²SCAN+rVV10's value.", "lower_product_from_another_start": {"about": "So in r²SCAN+rVV10 the whole adsorbate is at best metastable. The barrier to this wasn't calculated and may be high, and other products may lie lower.", "binding": "It is split into C2H6Ga (bonded to the surface's Ir and O) and CH3 (bonded to the surface's Ir). Within the adsorbate 1 Ga–C bond opened.", "energy_from_the_same_zero_eV": {"r²SCAN+rVV10": -4.3, "rev-vdW-DF2": -3.77, "vdW-DF2": null}, "why_null": {"vdW-DF2": "It didn't keep this form in that functional. It is split into CH3Ga (bonded to the surface's Ir and O) and 2 × CH3 (bonded to the surface's Ir). Within the adsorbate 2 Ga–C bonds opened."}}, "log10_of_the_desorption_rate_per_s": {"about": "Only an estimate, which takes the binding energy for the barrier. Its prefactor of 1e16 per second is assumed, and could be off by two or three powers of ten. Each 0.1 eV of error in the energy is about another, and r²SCAN+rVV10 mostly binds too strongly, so the true rate is probably higher, and may lie outside the range. A reaction may come first.", "150 °C": {"r²SCAN+rVV10": -10, "range_over_the_functionals": [-10, 1]}, "300 °C": {"r²SCAN+rVV10": -3, "range_over_the_functionals": [-3, 5]}}, "in_r²SCAN+rVV10": {"geometry": {"about": "A bond here is a distance within 0.4 Å of the sum of two covalent radii, or 0.3 Å with H.", "binding": "2 of its H are each bonded to 1 Ir of the surface; 2 of its C are each bonded to 1 Ir of the surface.", "bonds_to_the_surface": {"adsorbate H (which had bonds to 1 C) to surface Ir (which had 5 O among its neighbours)": {"ang": [1.94, 1.94], "bond_index_ICOBI": [0.1, 0.1]}, "adsorbate C (which had bonds to 1 Ga and 3 H) to surface Ir (which had 5 O among its neighbours)": {"ang": [2.42, 2.42], "bond_index_ICOBI": [0.24, 0.24]}}, "height_of_its_lowest_C_over_the_outermost_O_ang": 1.2, "its_most_changed_bonds_free_and_adsorbed_ang": {"C–H": [[1.09, 1.13], [1.093, 1.13], [1.093, 1.1], [1.093, 1.099]], "Ga–C": [[1.96, 1.936], [1.96, 1.984], [1.96, 1.982]]}, "largest_move_in_the_slab_but_for_H_ang": {"O": 0.49}, "shortest_distance_to_its_periodic_images_ang": 7.53}, "parts_of_the_energy_eV": {"straining_the_slab": 0.2, "straining_the_adsorbate": 0.55, "joining_the_two_in_those_shapes": -2.94}, "rVV10's_term_within_the_whole_eV": -0.5, "bader_charges_e": {"net_on_the_adsorbate's_atoms": 0.39, "at_its_closest_bonds_before_and_after": {"adsorbate H (which had bonds to 1 C)": [-0.01, 0.05], "adsorbate C (which had bonds to 1 Ga and 3 H)": [-0.41, -0.53], "surface Ir (which had 5 O among its neighbours)": [1.64, 1.64]}}, "dipole_of_the_free_adsorbate_debye": 0.0, "work_function_clean_and_covered_eV": [6.08, 4.81], "d_band_centre_of_the_clean_site_from_the_fermi_level_eV": {"Ir": -1.92}, "structure": {"about": "In Å, from the slab's nearest atom, with z along the outward normal.", "cell_ang": [[11.395, 0.0, 0.0], [-4.374, 10.522, 0.0], [0.0, 0.0, 30.0]], "adsorbate": ["Ga -1.20 1.07 3.58", "C -2.68 1.72 2.42", "H -3.14 0.78 2.09", "H -2.01 2.33 1.74", "H -3.43 2.39 2.82", "C -0.97 1.36 5.48", "H -0.08 1.96 5.64", "H -0.83 0.40 5.99", "H -1.83 1.87 5.91", "C -0.04 -0.04 2.42", "H -0.73 -0.83 2.09", "H 0.27 0.81 1.74", "H 0.87 -0.48 2.82"], "nearest_atoms_of_the_slab": ["Ir 0.00 0.00 0.00", "Ir -2.65 1.77 0.00", "O -4.39 -0.86 1.22", "O -1.76 -2.62 1.22", "O -0.65 1.89 -0.07", "O -0.92 4.33 1.22", "O 1.70 2.58 1.22", "O -2.00 -0.12 0.04", "O -3.30 3.66 -0.01", "O 2.00 0.12 -0.01", "O -4.64 1.64 0.07", "O 0.65 -1.89 0.07", "Ir 0.43 3.51 0.04", "Ir -3.08 -1.75 0.04", "Ir -5.71 0.01 0.05", "Ir -0.45 -3.50 0.05", "Ir -2.20 5.26 0.05", "Ir 3.06 1.76 0.05", "Ir 2.63 -1.75 -0.05", "Ir -5.28 3.52 -0.05", "O -0.89 4.39 -1.19", "O 1.75 2.64 -1.19", "O -0.09 -0.13 -1.94", "O -2.73 1.63 -1.94", "O -4.40 -0.88 -1.18", "O -1.77 -2.63 -1.18"]}}, "as_the_other_functionals_relaxed_it": {"rev-vdW-DF2": {"lattice_longer_by_percent": 0.6, "bond_from_its_H_to_Ir_ang": 1.97}, "vdW-DF2": {"lattice_longer_by_percent": 3.3, "binding": "Its H is near enough to the surface's Ir for a long or partial bond.", "distance_from_its_H_to_Ir_ang": 2.05}}, "orbital_levels_from_the_vacuum_eV": {"about": "An empty level within 1.2 eV of the vacuum is left out.", "r²SCAN+rVV10": {"free_adsorbate": {"highest_filled": -6.41}}}, "notes_on_the_results": {"doubts": ["An atom of the slab more than 5 Å from the adsorbate moved by 0.5 Å, so the value may depend on the size of the cell."]}, "runs_below": "They are those on the slab with its adsorbate, and any that ran out of memory. The references' had like inputs, and are left out with their warnings. The first steps were stopped after six on purpose, which the DFT code can call a failure.", "run_times": ["relaxations with a learned potential, and not DFT (121 atoms): 46 s on one shared H100.", "search for poses with the learned potential PET-MAD-S 1.6.0 and D3 (121 atoms): 1,351 s on 16 vCPUs (AMD EPYC).", "r²SCAN+rVV10 first steps from several poses in the DFT code, 4 runs (121 atoms): 418 to 1,547 s each on 8 vCPUs (AMD EPYC, Intel Xeon).", "r²SCAN+rVV10 relaxation, 4 runs (121 atoms): 103 to 2,471 s each on 8 vCPUs (AMD EPYC, Intel Xeon).", "r²SCAN+rVV10 single point, 2 runs (121 atoms): 896 to 1,006 s each on 16 vCPUs (Intel Xeon).", "rev-vdW-DF2 relaxation, 2 runs (121 atoms): 634 to 926 s each on 8 vCPUs (AMD EPYC, Intel Xeon).", "rev-vdW-DF2 single point, 2 runs (121 atoms): 57 to 315 s each on 16 vCPUs (AMD EPYC, Intel Xeon).", "vdW-DF2 relaxation, 2 runs (121 atoms): 1,531 to 2,417 s each on 8 vCPUs (Intel Xeon).", "vdW-DF2 single point, 2 runs (121 atoms): 132 to 445 s each on 16 vCPUs (AMD EPYC, Intel Xeon)."]}